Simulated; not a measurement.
{"formula": "SrPdV2O8", "space_group": "P-3m1", "property": "band gap", "method": {"name": "HSE06, without phonons or spin–orbit coupling, but for the values that name the coupling", "program": "dft", "known_error": "We have no test on such crystals, and in our tests on nine compounds of Pd, Pt or Ir without moments, none an oxide, fluoride or chloride, HSE06 missed the measured gap by 0.3 eV on average, either way."}, "notes": ["If this gap lies between the filled and the empty d levels of Pd, excitations within that shell can absorb light far below it."], "structure": {"cell": {"a": 5.498, "c": 6.756}, "sites": [["Sr", "1a", 0, 0, 0], ["Pd", "1b", 0, 0, 0.5], ["V", "2d", "1/3", "2/3", 0.2482], ["O", "2d", "1/3", "2/3", 0.0063], ["O", "6i", 0.1583, 0.8417, 0.3158]], "relaxed_in": "r²SCAN", "starting_structure": "a calculated one from the Alexandria database"}, "values": {"band_gap_eV": 3.22, "gap_type": "indirect", "valence_top_at": "L", "conduction_bottom_at": "K", "least_direct_gap_eV": 3.26, "least_direct_gap_at": "M", "band_gap_with_spin_orbit_eV": 3.22}, "ground_state": {"method": "r²SCAN", "program": "dft", "energy_above_hull_meV_per_atom": 70, "band_gap_eV": 1.93, "magnetic_order": "none"}, "notes_on_the_results": {"notes": ["Spin–orbit coupling doesn't change the gap in r²SCAN on this structure, and so is taken not to change HSE06's."]}, "run_times": {"this_property": ["HSE06 single point with band energies (12 atoms, 72 k-points, bands at 2 k-points): 21 s on 16 vCPUs (AMD EPYC).", "r²SCAN+SOC single point with band energies (12 atoms, 72 k-points, with a search for the band edges over many further k-points): 9 s on 16 vCPUs (AMD EPYC).", "Together these used 8.0 vCPU-minutes.", "Of these, the runs added for a study of the band edges with spin–orbit coupling (methods run: r²SCAN+SOC) used 2.4 vCPU-minutes.", "A calculation may also rest on runs that weren't added for it."]}}